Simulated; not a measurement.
{"property": "capture of carriers at a defect's level", "host": "Hf₀.₅Zr₀.₅O₂ in hafnia's polar orthorhombic form, with Hf and Zr in alternate (001) planes", "formula": "HfZrO4", "space_group": "Pc", "defect": "Pt on a site of Hf", "symbol": "Pt_Hf", "level": "(0/-1)", "series": ["Capture at the levels of Pt_Hf in Hf₀.₅Zr₀.₅O₂ in hafnia's polar orthorhombic form, with Hf and Zr in alternate (001) planes", "Capture at the (0/-1) level of Pt_Hf in Hf₀.₅Zr₀.₅O₂ in hafnia's polar orthorhombic form, with Hf and Zr in alternate (001) planes, alone and with a neighbouring defect", "Capture at the (0/-1) level of defects on a site of Hf in Hf₀.₅Zr₀.₅O₂ in hafnia's polar orthorhombic form, with Hf and Zr in alternate (001) planes", "Capture at the (0/-1) level of Pt on a cation's site, in several hosts"], "method": "Every value is calculated by DFT, and not measured, in our plane-wave PAW DFT code. Each is under its method's name: the screened hybrid HSE06; DD-r²SCAN, which is r²SCAN with a share of 1/ε∞ = 0.205 of unscreened exact exchange; the middle-range hybrid HISS; or plain r²SCAN, whose gap is too narrow. The cell has 144 sites, on r²SCAN's lattice, with one mean-value k-point and smooth cutoffs centred on 510 eV (HSE06 and HISS) and 570 eV (DD-r²SCAN and r²SCAN). Each charge's start came from a search of many sites, shapes and spins in r²SCAN and HSE06. HSE06 relaxed those starts. To find two states that a downhill path joins, one charge's structure is then given the other charge and relaxed. Each method relaxed both states at those spins, and followed each along the line through the minima, with closed shells kept unpolarised. Lower electronic states were searched for at both minima's structures, and not at the other points. The points take a looser SCF tolerance than the default, which moved a test's energy by under 0.2 meV. Where the carrier leaves its orbital on the defect, the difference of the two curves is extended as a straight line. Levels have Kumagai and Oba's correction (Phys. Rev. B 89, 195205), and count from that method's own band edges. The ions beyond the cell are added, as a second vibration that a point charge displaces, to the relaxation energies, Huang–Rhys factors, light, barriers and cross-sections. Cross-sections follow Alkauskas, Yan and Van de Walle (Phys. Rev. B 90, 075202), on each method's anharmonic curves. All take HSE06's electron–phonon coupling with the bands within 26 meV of the edge, uncorrected for the cell's charge, and a point charge's Sommerfeld factor at HSE06's harmonic mean mass. That analysis is by our own code. There is no spin–orbit coupling, dispersion term, vibrational entropy or narrowing of the gap by vibrations.", "lab_check": {"result": "This kind missed most of the marks that were set before it was compared with measurements. Only its levels passed. The figures are HSE06's, mostly for Si, Ge and GaN, and no gate oxide or silicon nitride was checked.", "levels": "Passed in HSE06 and DD-r²SCAN, and missed in the other two. 55 of 57 were found, and missed by 0.13 eV on average (10% of the gap), and by up to 0.67. DD-r²SCAN's missed by 0.13, HISS's by 0.18 and r²SCAN's by 0.28. Differences within a host missed by 0.14 eV, which is 90% of their mean size, though those over 0.2 eV had the right sign in 93% of pairs. The only three in oxides (Ga₂O₃ and ZnO) were all about 0.4 eV too shallow (34 to 71% of their depth). HSE06's gaps of GaN and AlN are 8% too narrow, and the other hybrids' 5 to 16% too wide. Oxides' gaps may be further off.", "relaxation_energies": "Missed. 20 were too large by 0.17 eV on average (53% of the measured mean), as an offset and not a factor, and the other hybrids' were larger still. In GaN about 0.07 eV of that comes from how the measured ones are defined. Changes within a host were good to 28%, and those over 0.1 eV had the right sign in 96% of pairs. Ten phonon energies were 37% too low, largely as they leave out the ions beyond the cell.", "light": "Missed. All 16 energies were too low, by 0.45 eV on average (17%; DD-r²SCAN's missed by 12% and HISS's by 11%) and by up to 1.3 in ZnO, though changes over 0.2 eV within a host all had the right sign. Ten widths in GaN were within 11% on average, but their order was unreliable.", "cross_sections": "Missed badly. 30 of 44 got a value. The 16 that release under three times their relaxation energy were off by a median factor of 10, and by up to 10⁵. The other 14 were off by a median factor of about 6,000, and by up to 10¹⁰ or more, nearly all too low, as were all 7 at attractive centres.", "barriers": "Missed. The cross-sections' own had a value for only 11, which missed by 0.02 eV on average, or as much as their size. Of the 16 classical barriers on the curves, 8 were under 0.1 eV, and the rest were 0.12 to 2.3 eV. So a high barrier or a small cross-section here doesn't show that the real capture is slow."}, "known_error": "A random sample, of 69 levels of 25 defects, was repeated in HSE06 in a cell about twice as large, at one k-point. In gaps over 2 eV the levels moved by 0.3% of the gap on average, the relaxation energies by 1.5% of their mean and the barriers by 5% of theirs. In narrower gaps those were 1.3%, 7% and 27%, the last mostly in a few cases. Cross-sections typically moved under twofold, but at worst by over 10⁵ (in Ge). By the later, fuller set of those repeats, about one in nine distances between the minima, and one in seven Huang–Rhys factors, moved by 10% or more. Searching 26 crossings in all coordinates changed their barriers by about 20% of their mean, and lowered 5 by over 0.1 eV. In a small cell, VASP's HSE06 repeated 172 sums of the two relaxation energies to 0.3% of their mean in the wider gaps, and to 0.5% in the narrower. In one more it ended in another electronic state, and was 55% higher. A barrier that rests on an extended curve is rough. Searching 47 defects again, with three times the random moves, found a state that was over 0.1 eV lower at 5 of their 154 stable charges (3%), all in oxides.", "definitions": "Q is the mass-weighted distance along the straight line from the higher charge's minimum (x = 0) to the lower's (x = 1). A charge's relaxation energy is its energy at the other's structure above its own minimum. Its phonon energy is from the cell's curvature along Q about that minimum, and its Huang–Rhys factor counts the phonons in its relaxation. A barrier on the curves is the least classical energy at which the two states meet, with the carrier at its band's edge. Tunnelling or a crossing off the line can make a real activation energy far lower, and a repulsive centre's field adds to it. Marcus's is (released − λ)²/4λ, for the mean relaxation energy λ, where the two are within twofold. A capture is inverted if it releases more than the final charge's relaxation energy. Light's energies are vertical ones, between the level and that band's edge. They're given where they lie in the gap and both charges keep the carrier on the defect, and don't show that it glows. A width is at half height, for a Gaussian. It takes one vibration along the line for all those in the cell, and so is narrower than they would give wherever soft and stiff ones both take part. A cross-section is for direct capture by many phonons alone, into one final structure, and is the coefficient over √(3kT/m), with the density-of-states mass. It leaves out capture through excited or hydrogen-like states, other vibrations, Auger capture and light, so a real one can be far larger. The carrier is taken to be in its band, though many oxides trap holes by themselves. A host's atom between the sites, with an empty site beside it, has sometimes just swung aside by about 1 Å, with its bonds whole. A small v is a vacancy.", "notes_with_values_in_HSE06_unless_they_name_another_method": ["In this host HSE06 traps a hole with no defect, about 0.35 eV from its band's edge. So a defect binds one only by as much as its level is deeper than that."], "band_gap_eV": {"HSE06": 5.62, "DD-r²SCAN": 6.33, "HISS": 6.49, "r²SCAN": 4.47}, "level_above_valence_band_eV": {"HSE06": 2.89, "DD-r²SCAN": 3.13, "HISS": 3.38, "r²SCAN": 2.15}, "distance_between_the_minima_u½Å": {"HSE06": 4.11, "DD-r²SCAN": 4.1, "HISS": 4.18, "r²SCAN": 3.97}, "longest_move_of_an_atom_Å": {"HSE06": 0.49, "DD-r²SCAN": 0.48, "HISS": 0.51, "r²SCAN": 0.45}, "part_of_each_relaxation_energy_from_ions_beyond_the_cell_eV": 0.29, "states": [{"charge": 0, "net_spin_μB": 0, "structure_in_HSE06": "One Pt lies 0.36 Å from a 7-fold site of Hf, with 6 O at 1.98 to 2.08 Å.", "relaxation_energy_eV": {"HSE06": 1.57, "DD-r²SCAN": 1.6, "HISS": 1.73, "r²SCAN": 1.38}, "phonon_energy_meV": {"HSE06": 35, "DD-r²SCAN": 35, "HISS": 36, "r²SCAN": 33}, "Huang_Rhys_factor": {"HSE06": 41.0, "DD-r²SCAN": 41.0, "HISS": 43.0, "r²SCAN": 37.0}}, {"charge": -1, "net_spin_μB": 1, "structure_in_HSE06": "One Pt lies 0.32 Å from a 7-fold site of Hf, with 6 O at 2.02 to 2.63 Å.", "relaxation_energy_eV": {"HSE06": 1.84, "DD-r²SCAN": 1.9, "HISS": 2.05, "r²SCAN": 1.63}, "phonon_energy_meV": {"HSE06": 27, "DD-r²SCAN": 28, "HISS": 29, "r²SCAN": 26}, "Huang_Rhys_factor": {"HSE06": 60.0, "DD-r²SCAN": 62.0, "HISS": 65.0, "r²SCAN": 55.0}}], "electron_capture": {"reaction": "Pt_Hf(0) + e⁻ → Pt_Hf(-1)", "centre": "neutral", "energy_released_eV": {"HSE06": 2.73, "DD-r²SCAN": 3.2, "HISS": 3.11, "r²SCAN": 2.32}, "barrier_rests_on_an_extended_curve_in": "HSE06, DD-r²SCAN, HISS and r²SCAN", "Marcus's_barrier_eV": {"HSE06": 0.15, "DD-r²SCAN": 0.3, "HISS": 0.2, "r²SCAN": 0.11}, "emitted_light_eV": {"HSE06": 0.89, "DD-r²SCAN": 1.3, "HISS": 1.06, "r²SCAN": 0.69}, "its_width_at_0_K_eV": {"HSE06": 0.59, "DD-r²SCAN": 0.61, "HISS": 0.63}, "absorbed_light_that_frees_the_carrier_eV": {"HSE06": 4.3, "DD-r²SCAN": 4.8, "HISS": 4.85, "r²SCAN": 3.7}, "direct_multiphonon_cross_section_at_300_K_cm²": {"HSE06": 6.7e-17, "DD-r²SCAN": 1.6e-18, "HISS": 2.7e-17, "r²SCAN": 2.4e-16}, "its_range_among_the_hybrids_in_decades": 1.6, "in_HSE06": {"coupling_eV_per_u½Å": 0.0094, "coupling_taken_at": "Pt_Hf(-1)", "Sommerfeld_factor_at_300_K": 1.0, "coefficient_at_300_K_cm³_per_s": 5.9e-10, "cross_section_cm²": {"150 K": 4e-17, "450 K": 1.2e-16}, "its_activation_energy_near_300_K_eV": 0.03}}, "hole_capture": {"reaction": "Pt_Hf(-1) + h⁺ → Pt_Hf(0)", "centre": "attractive", "energy_released_eV": {"HSE06": 2.89, "DD-r²SCAN": 3.13, "HISS": 3.38, "r²SCAN": 2.15}, "Marcus's_barrier_eV": {"HSE06": 0.21, "DD-r²SCAN": 0.27, "HISS": 0.29, "r²SCAN": 0.07}, "emitted_light_eV": {"HSE06": 1.32, "DD-r²SCAN": 1.53, "HISS": 1.65, "r²SCAN": 0.77}, "its_width_at_0_K_eV": {"HSE06": 0.48, "DD-r²SCAN": 0.48, "HISS": 0.5, "r²SCAN": 0.46}, "absorbed_light_that_frees_the_carrier_eV": {"HSE06": 4.73, "DD-r²SCAN": 5.03, "HISS": 5.44, "r²SCAN": 3.78}, "doubts_on_the_cross_section": "With the coupling at Pt_Hf(-1) instead, HSE06 gives 8.7e-22 cm². An attractive centre often captures much faster through its hydrogen-like states.", "direct_multiphonon_cross_section_at_300_K_cm²": {"HSE06": 1.9e-18, "DD-r²SCAN": 6e-20, "HISS": 1.2e-20, "r²SCAN": 2.7e-15}, "its_range_among_the_hybrids_in_decades": 2.2, "in_HSE06": {"coupling_eV_per_u½Å": 0.025, "coupling_taken_at": "Pt_Hf(0)", "Sommerfeld_factor_at_300_K": 9.0, "coefficient_at_300_K_cm³_per_s": 1.4e-11, "cross_section_cm²": {"150 K": 7.2e-19, "450 K": 7e-18}, "its_activation_energy_near_300_K_eV": 0.07}}, "agreement_between_methods": {"the_level_lies": {"in the gap's upper half": "HSE06 and HISS", "in the gap's lower half": "DD-r²SCAN and r²SCAN"}, "the_lower_barrier_on_the_curves_is": {"the electron's": "HSE06, DD-r²SCAN, HISS and r²SCAN"}, "the_electron's_capture_is": {"inverted": "HSE06, DD-r²SCAN, HISS and r²SCAN"}, "the_hole's_capture_is": {"inverted": "HSE06, DD-r²SCAN, HISS and r²SCAN"}, "range_of_λ_among_the_hybrids_as_percent_of_its_mean": 11}, "atoms_in_HSE06": {"orbital_that_takes_the_carrier": "By Löwdin's projections at x = 0.4 and one k-point, which can make like atoms differ, it has 50% on Pt1 (mostly d), 18% on O1 (mostly p) and 10% on O6 (mostly p), and 1% on the half of the atoms that is furthest from the defect.", "bonds_and_near_distances_that_change_most_Å_from_0_to_-1": ["O6–Pt1 2.079 → 2.627", "Hf1–O6 2.455 → 2.105", "O1–Pt1 1.981 → 2.195", "Zr3–O5 2.412 → 2.271", "Zr1–O1 2.217 → 2.087", "O7–Hf2 2.293 → 2.197"], "columns": "atom | place at x = 0, in Å from the defect's middle | move to x = 1, in Å | moments at x = 0 and 1, in μB | Bader charges likewise", "nearest_atoms": ["Pt1 | 0.00 0.00 0.00 | -0.14 0.10 0.02 | 0.00 0.65 | 1.68 1.36", "O1 | 0.21 0.94 1.73 | 0.05 -0.02 0.28 | 0.00 0.19 | -1.18 -1.22", "O2 | 1.51 0.94 -0.88 | -0.07 -0.01 -0.04 | 0.00 0.01 | -1.20 -1.24", "O3 | 1.03 -1.36 1.03 | -0.07 0.01 -0.03 | 0.00 0.01 | -1.22 -1.26", "O4 | -1.08 1.51 -0.90 | -0.07 0.09 0.00 | 0.00 0.01 | -1.22 -1.23", "O5 | -1.53 -1.03 0.93 | -0.11 0.06 0.05 | 0.00 0.01 | -1.23 -1.25", "O6 | 0.63 -1.30 -1.49 | 0.33 -0.33 -0.13 | 0.00 0.04 | -1.24 -1.34", "Zr1 | 2.09 -0.03 2.38 | -0.03 -0.03 -0.02 | 0.00 0.00 | 2.74 2.73", "Hf1 | 2.40 -2.45 -0.23 | -0.02 0.03 -0.04 | 0.00 0.00 | 2.77 2.78", "Zr2 | -0.63 2.68 2.36 | -0.01 -0.01 0.01 | 0.00 0.01 | 2.74 2.72", "O7 | 3.37 -1.08 -1.49 | 0.10 0.05 0.00 | 0.00 0.00 | -1.39 -1.39", "Zr3 | -3.23 -0.04 2.32 | 0.00 -0.01 -0.01 | 0.00 0.00 | 2.74 2.73", "Hf2 | 4.99 -0.06 -0.22 | 0.01 -0.01 -0.01 | 0.00 0.00 | 2.78 2.78"]}, "curves_in_HSE06": {"columns": "x | Q in u½Å | the cell's energy in eV above its own minimum, of Pt_Hf(0) | of Pt_Hf(-1). Brackets mark a point that the curve leaves out, as one charge's electrons are changing their state there or before it, and a dash one that wasn't obtained.", "points": ["-0.80 | -3.28 | 2.639 | –", "-0.62 | -2.56 | 1.440 | –", "-0.44 | -1.81 | 0.639 | –", "-0.27 | -1.10 | 0.209 | (2.185)", "0.00 | 0.00 | 0.000 | 1.550", "0.20 | 0.82 | 0.083 | 0.967", "0.40 | 1.64 | 0.292 | 0.535", "0.60 | 2.47 | 0.578 | 0.236", "0.80 | 3.29 | 0.913 | 0.059", "1.00 | 4.11 | 1.289 | 0.000", "1.31 | 5.37 | 1.953 | 0.146", "1.62 | 6.66 | 2.791 | 0.612", "1.93 | 7.93 | 3.841 | 1.408", "2.25 | 9.25 | 5.212 | 2.599"]}, "repeats": {"HSE06_in_96_sites_at_one_k_point": {"level_above_valence_band_eV": 2.92, "distance_u½Å": 4.22, "relaxation_energies_eV": [1.57, 1.85], "barriers_eV": {"electron": 0.15, "hole": 0.7}, "sum_of_that_cell's_own_two_relaxation_energies_at_those_structures_eV": {"HSE06 in our DFT code": 2.761, "HSE06 in VASP 6.6.1, at 600 eV": 2.753}}}, "host_crystal": {"primitive_cell_Å": ["0.0000 5.0511 0.0000", "-0.0077 0.0000 5.0781", "5.2654 0.0000 -0.0080"], "supercell_matrix": [[-2, 1, -1], [1, -2, -1], [-1, -2, 1]], "nearest_image_Å": 12.5, "means_over_directions_in_r²SCAN": {"optical_permittivity": 4.88, "static_permittivity": 23.6, "mean_longitudinal_optical_phonon_meV": 83}, "masses_of_one_band_and_valley_in_HSE06": {"electron": {"density_of_states": 1.8, "harmonic_mean": 1.8}, "hole": {"density_of_states": 2.5, "harmonic_mean": 1.7}}}, "run_times": ["HSE06 relaxation and search for lower electronic states in our DFT code, 3 runs (144 atoms): 28 to 33 s each on one H200.", "HSE06 in our DFT code: both charges' relaxations, the points of both curves, and the searches for lower electronic states, 2 runs (96 to 144 atoms): 196 to 223 s each on one H200.", "HSE06 relaxation of the perfect supercell, and band edges in the primitive cell, in our DFT code, 2 runs (96 to 144 atoms): 12 to 24 s each on one H200.", "HSE06 electron–phonon couplings with the band edges in our DFT code (144 atoms): 133 s on one H200.", "DD-r²SCAN in our DFT code: both charges' relaxations, the points of both curves, and the searches for lower electronic states (144 atoms): 305 s on one H200.", "DD-r²SCAN relaxation of the perfect supercell, and band edges in the primitive cell, in our DFT code (144 atoms): 31 s on one H200.", "HISS in our DFT code: both charges' relaxations, the points of both curves, and the searches for lower electronic states (144 atoms): 289 s on one H200.", "HISS relaxation of the perfect supercell, and band edges in the primitive cell, in our DFT code (144 atoms): 34 s on one H200.", "r²SCAN in our DFT code: both charges' relaxations, the points of both curves, and the searches for lower electronic states (144 atoms): 785 s on 32 vCPUs (AMD EPYC).", "r²SCAN relaxation of the perfect supercell, and band edges in the primitive cell, in our DFT code (144 atoms): 30 s on 32 vCPUs (AMD EPYC)."]}